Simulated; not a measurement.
{"formula": "AgBiCr4O14", "space_group": "I4", "property": "Bader charges", "method": {"name": "r²SCAN, with Bader's analysis of the density", "program": "our DFT code", "known_error": "In our tests on over 100 crystals, our DFT code's and VASP's mean charges of an element differed by 0.01 e in the median, and by about 0.3 e at most, in perchlorates, where our DFT code's match a calculation with all the electrons."}, "notes": ["Sites are numbered by element in the order of the structure's list, and are given only where an element's atoms differ by 0.05 e or more.", "A Bader charge is not an oxidation state: in a salt it's usually smaller, and in an alloy it also counts how the atoms share the space.", "Our own script averages the atoms' charges, and gives any maximum of the density on a bond between two like atoms of a non-metal or metalloid to those atoms.", "The values leave out spin–orbit coupling.", "The remaining notes are on the crystal's structure and ground state.", "With spin–orbit coupling a gap in r²SCAN is usually too narrow, so it needn't be nearer the real one than the gap without."], "structure": {"cell": {"a": 8.535, "c": 8.06}, "sites": [["Ag", "2a", 0, 0, -0.0071], ["Bi", "2a", 0, 0, 0.411], ["Cr", "8c", 0.1205, 0.3379, 0.7105], ["O", "4b", 0, 0.5, 0.1858], ["O", "8c", 0.0723, 0.246, 0.8743], ["O", "8c", 0.0994, 0.2255, 0.5492], ["O", "8c", 0.103, 0.8016, 0.223]], "relaxed_in": "r²SCAN", "starting_structure": "a measured one from the Crystallography Open Database"}, "values": {"mean_charges_e": {"Ag": 0.9, "Bi": 2.22, "Cr": 2.21, "O": -0.85}, "charges_of_unlike_sites_e": {"O1": -0.98, "O2": -0.75, "O3": -0.88, "O4": -0.87}, "mean_basin_volumes_Å3": {"Ag": 17.2, "Bi": 16.0, "Cr": 7.4, "O": 16.5}}, "ground_state": {"method": "r²SCAN", "program": "our DFT code", "energy_above_hull_meV_per_atom": 0, "magnetic_order": "none"}, "notes_on_the_results": {"notes": ["The remaining notes are on the crystal's structure and ground state.", "Without spin–orbit coupling, a wide gap in r²SCAN of an oxide of Bi is typically within about 10% of the measured edge of absorption."]}, "run_times": {"this_property": ["Our DFT code, r²SCAN single point with Bader charges (20 atoms, 5×5×5 k-mesh): 22 s on 4 vCPUs (AMD EPYC)."]}}